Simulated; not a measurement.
{"material": "amorphous SiO₂/largely crystalline HfO₂ with an oxide layer of 75% Ac and 25% Y", "family": "dipole layers between amorphous silica and largely crystalline hafnia", "design": {"dopant": "Y", "codopant": "Ac", "share": 75}, "added_cations_1e14_per_cm2": {"Ac": 5.44, "Y": 1.81}, "method": "Learned potentials made this structure. NEP89 quenched the two films, and PET-MAD relaxed them, and then, with every mass set to 25 u, melted the middle of the stack at 5000 K, held it at 3200 K for 4.5 ps, cooled it to 1400 K in 9 ps and then to 100 K, and relaxed it. r²SCAN at 500 eV (PAW, Γ point, dipole correction) then relaxed it for up to 12 steps, towards 0.12 eV/Å. Atoms tagged 0 stayed where the potentials put them, and those tagged 2 moved as one body. The undoped stacks' and crystalline oxides' values were calculated beforehand in the DFT code, with the same PAW files. A threshold shift is the vacuum step of a blank, which is the same stack with a layer of HfO₂, less this stack's.", "check_against_measurements": "This method missed its check: for six elements, differences between mean shifts were 0.32 V off, where 0.25 was allowed and predicting no change gives 0.44. That supports a large change's direction, and not its size. The other quantities are unchecked. No measured shift was compared for Ac. Measured with Y alone, in other stacks: −0.14 V for 0.1 nm of its oxide, and −0.22 V for 0.7 nm (Zheng et al., IEEE Transactions on Electron Devices, 2022).", "limits": "There is no silicon channel, gate metal or fixed charge, and the layer was put at the interface by hand. The potentials have no explicit long-range electrostatics. PET-MAD's energies favour large dipoles more than r²SCAN's do, so it probably exaggerates differences between layers. The slab's free faces can set its gap. The melt's height is fixed by an assumed volume for each oxide, which the added thickness mostly repeats.", "note": "This is one small glass. Its step scatters from glass to glass by 0.6 to 1.2 V, depending on the layer, so only the mean of many is a prediction. A state's shares are as the DFT code divides it among the atoms, and another division would give other shares.", "zero_of_the_shifts": "The blank only adds HfO₂ to HfO₂, which should shift nothing, yet its vacuum step lies 0.26 ± 0.05 V from that of the stack with no layer, for an unknown cause. So the zero of these shifts is unsure by about that much, and those from the blank were mostly more negative than the measured ones.", "threshold_shift_of_all_cells_V": {"mean": -0.555, "standard_error": 0.07, "cells": 128, "mean_from_the_stack_with_no_layer": -0.291}, "r2SCAN": {"vacuum_step_hafnia_less_silica_eV": -1.0, "slab_gap_eV": 4.089, "highest_filled_state_shares": {"O": 0.91, "Si": 0.0, "Hf": 0.07, "Ac": 0.01, "Y": 0.0}, "lowest_empty_state_shares": {"O": 0.39, "Si": 0.0, "Hf": 0.6, "Ac": 0.0, "Y": 0.0}, "threshold_shift_V": -0.006, "largest_force_left_eV_per_angstrom": 0.183, "dopants": {"Ac": {"effective_coordination_number": 5.73, "oxygen_bond_angstrom": 2.543, "share_of_its_oxygens_on_Si": 0.54, "share_of_its_oxygens_on_Hf": 0.54}, "Y": {"effective_coordination_number": 4.96, "oxygen_bond_angstrom": 2.232, "share_of_its_oxygens_on_Si": 1.0, "share_of_its_oxygens_on_Hf": 0.0}}, "Si_O_Si_bridges": 39, "oxygens_on_one_Si": 18, "O_O_bonds": 0}, "structure_from_the_learned_potentials": {"cell_angstrom": [10.5, 10.5, 30.0], "elements": "O Si O Si O O O O O O Si O Si O O O O Si O Si O O O Si O O Si O O O O Si Si Si O O Si O Si O O O O O O O Si Si Si O Si O Si Si O Si O O O O Si O Si Si O O O O O O Si O O Hf O O Hf Hf Hf Hf O Hf O O Hf O Hf Hf Hf Hf O Hf O O O Hf O O Hf Hf O O O O O O O O O O O Hf Hf O O O O O Hf O Hf Hf O Hf Hf O O O Hf O O O O O O O Hf O O O O O O O O Ac O Y O O O O Ac Ac O O Ac Ac O O Y O O Ac", "tags": "01110011101001001010010001100110000011100011000111010000011110111111101121121222211212222111122112211222212212121121222121121112222112111112121111111111111111111111", "positions_angstrom": [[3.092, 1.121, 7.711], [1.037, 9.115, 10.786], [5.104, 6.343, 10.041], [6.439, 10.385, 10.622], [2.183, 6.984, 5.919], [3.866, 6.94, 7.96], [9.77, 6.452, 15.679], [0.155, 7.739, 10.391], [3.672, 5.108, 14.769], [9.058, 6.115, 8.629], [3.879, 9.13, 11.982], [5.565, 9.463, 7.552], [1.804, 0.98, 8.676], [4.126, 7.464, 16.211], [3.583, 2.873, 5.897], [0.832, 9.074, 6.558], [8.397, 4.243, 16.252], [8.568, 6.41, 7.118], [1.594, 10.24, 9.69], [7.041, 9.083, 8.114], [3.903, 4.361, 8.194], [7.639, 7.441, 17.989], [1.005, 6.893, 8.231], [4.42, 4.039, 6.679], [9.868, 6.897, 6.229], [2.483, 8.599, 11.336], [7.211, 0.868, 13.423], [9.535, 0.22, 5.55], [8.294, 2.97, 8.179], [1.702, 2.509, 9.489], [4.866, 10.03, 11.023], [8.001, 0.454, 6.083], [0.483, 0.132, 6.285], [3.167, 1.306, 6.106], [6.786, 10.088, 5.345], [8.024, 4.979, 6.496], [4.692, 6.073, 15.607], [6.672, 3.835, 10.105], [7.253, 6.829, 13.713], [7.524, 7.674, 7.36], [7.779, 2.079, 5.904], [0.487, 0.898, 7.731], [6.984, 9.109, 9.736], [0.346, 4.948, 10.02], [7.997, 10.326, 7.612], [5.934, 3.531, 6.886], [3.774, 6.914, 6.316], [7.642, 2.632, 9.668], [9.26, 4.99, 15.098], [0.181, 9.894, 11.9], [7.532, 3.424, 6.828], [5.046, 4.927, 12.252], [3.947, 5.738, 9.067], [5.308, 9.598, 5.955], [4.627, 8.132, 5.604], [0.841, 7.464, 6.707], [4.285, 0.281, 5.538], [6.737, 1.23, 9.751], [6.179, 0.243, 14.448], [8.771, 2.621, 10.894], [1.671, 3.994, 10.254], [4.343, 5.45, 5.852], [10.485, 6.425, 9.382], [5.306, 6.41, 11.637], [5.974, 6.605, 14.688], [4.591, 7.692, 12.316], [8.24, 5.511, 13.832], [2.819, 5.181, 10.139], [1.743, 3.536, 11.829], [1.712, 0.873, 5.473], [2.848, 0.364, 14.53], [6.885, 6.591, 12.1], [3.816, 3.086, 22.649], [6.402, 8.25, 19.493], [0.6, 3.296, 19.544], [9.017, 8.333, 24.603], [9.723, 7.78, 17.478], [10.314, 3.082, 24.231], [2.402, 8.334, 23.13], [5.066, 3.082, 24.233], [6.537, 10.082, 22.841], [6.687, 1.499, 19.169], [5.584, 6.39, 19.578], [9.066, 6.581, 22.645], [9.007, 9.977, 20.511], [9.017, 1.335, 24.603], [10.314, 6.581, 24.231], [10.315, 10.081, 24.232], [7.651, 1.332, 23.128], [1.449, 5.152, 18.928], [2.567, 8.337, 21.064], [4.024, 2.83, 20.486], [3.326, 1.957, 14.364], [9.066, 10.081, 22.646], [3.768, 8.335, 24.606], [2.892, 8.638, 17.406], [9.956, 8.459, 19.468], [3.767, 4.839, 24.607], [2.401, 4.835, 23.132], [3.816, 6.767, 20.496], [7.52, 10.056, 19.161], [0.958, 4.832, 24.653], [3.767, 1.335, 24.606], [9.017, 4.834, 24.604], [1.289, 6.584, 22.842], [10.02, 5.967, 18.517], [9.068, 3.082, 22.645], [6.21, 8.331, 24.651], [0.607, 5.618, 20.811], [6.539, 3.082, 22.842], [2.107, 4.39, 17.281], [5.065, 10.081, 24.232], [1.377, 1.355, 19.003], [7.918, 8.189, 21.01], [6.21, 1.332, 24.654], [8.958, 9.369, 16.405], [1.288, 3.082, 22.844], [1.288, 10.084, 22.843], [7.652, 4.832, 23.128], [7.929, 1.388, 20.992], [2.401, 1.333, 23.132], [9.51, 6.539, 20.522], [1.038, 8.335, 16.728], [7.651, 8.333, 23.128], [3.723, 9.973, 20.494], [2.667, 6.917, 18.778], [5.128, 0.997, 20.391], [3.816, 10.083, 22.648], [5.065, 6.581, 24.231], [6.538, 6.582, 22.841], [3.817, 6.585, 22.647], [3.144, 4.767, 20.547], [6.558, 1.252, 17.216], [0.959, 8.332, 24.655], [8.352, 2.715, 18.791], [2.619, 1.285, 21.018], [9.379, 2.942, 20.509], [5.07, 8.477, 20.96], [8.338, 4.831, 20.703], [0.959, 1.331, 24.655], [4.855, 9.114, 18.421], [6.21, 4.831, 24.653], [3.127, 2.36, 18.785], [10.33, 0.959, 20.267], [3.506, 9.961, 13.314], [10.451, 1.835, 12.5], [7.259, 0.032, 12.007], [3.469, 3.793, 13.139], [7.893, 8.225, 14.041], [8.788, 0.751, 14.0], [6.899, 2.443, 13.22], [2.412, 10.054, 18.868], [7.146, 4.972, 18.239], [3.835, 3.049, 16.67], [1.228, 0.403, 14.308], [0.574, 1.397, 17.269], [10.189, 8.942, 14.366], [9.033, 1.856, 16.358], [5.271, 5.04, 16.718], [5.619, 3.287, 19.307], [7.336, 4.139, 12.061], [3.301, 10.214, 15.962], [10.06, 3.755, 14.367], [6.38, 9.338, 16.2]]}, "structure_after_r2SCAN": {"cell_angstrom": [10.5, 10.5, 30.0], "elements": "O Si O Si O O O O O O Si O Si O O O O Si O Si O O O Si O O Si O O O O Si Si Si O O Si O Si O O O O O O O Si Si Si O Si O Si Si O Si O O O O Si O Si Si O O O O O O Si O O Hf O O Hf Hf Hf Hf O Hf O O Hf O Hf Hf Hf Hf O Hf O O O Hf O O Hf Hf O O O O O O O O O O O Hf Hf O O O O O Hf O Hf Hf O Hf Hf O O O Hf O O O O O O O Hf O O O O O O O O Ac O Y O O O O Ac Ac O O Ac Ac O O Y O O Ac", "tags": "01110011101001001010010001100110000011100011000111010000011110111111101121121222211212222111122112211222212212121121222121121112222112111112121111111111111111111111", "positions_angstrom": [[3.092, 1.121, 7.711], [1.106, 9.02, 10.72], [5.159, 6.34, 9.962], [6.355, 10.387, 10.558], [2.183, 6.984, 5.919], [3.866, 6.94, 7.96], [10.043, 6.167, 15.464], [0.159, 7.673, 10.385], [4.093, 4.731, 14.638], [9.058, 6.115, 8.629], [3.893, 9.035, 11.875], [5.565, 9.463, 7.552], [1.804, 0.98, 8.676], [4.407, 7.156, 16.027], [3.583, 2.873, 5.897], [0.832, 9.074, 6.558], [8.667, 3.931, 16.014], [8.568, 6.41, 7.118], [1.618, 10.201, 9.654], [7.041, 9.083, 8.114], [3.903, 4.361, 8.194], [7.988, 7.12, 17.784], [1.005, 6.893, 8.231], [4.42, 4.039, 6.679], [9.868, 6.897, 6.229], [2.558, 8.417, 11.161], [6.917, 0.954, 13.332], [9.535, 0.22, 5.55], [8.294, 2.97, 8.179], [1.693, 2.489, 9.463], [4.773, 10.037, 10.912], [8.001, 0.454, 6.083], [0.483, 0.132, 6.285], [3.167, 1.306, 6.106], [6.786, 10.088, 5.345], [8.024, 4.979, 6.496], [5.038, 5.777, 15.458], [6.631, 3.803, 10.045], [7.535, 6.644, 13.532], [7.524, 7.674, 7.36], [7.779, 2.079, 5.904], [0.487, 0.898, 7.731], [6.969, 9.103, 9.726], [0.372, 4.894, 10.023], [7.997, 10.326, 7.612], [5.934, 3.531, 6.886], [3.774, 6.914, 6.316], [7.588, 2.587, 9.629], [9.513, 4.723, 14.886], [0.318, 9.765, 11.893], [7.532, 3.424, 6.828], [5.103, 4.918, 12.128], [3.947, 5.738, 9.067], [5.308, 9.598, 5.955], [4.627, 8.132, 5.604], [0.841, 7.464, 6.707], [4.285, 0.281, 5.538], [6.645, 1.21, 9.646], [6.107, 0.104, 14.398], [8.663, 2.529, 10.888], [1.734, 3.969, 10.278], [4.343, 5.45, 5.852], [10.5, 6.366, 9.378], [5.424, 6.381, 11.552], [6.281, 6.425, 14.536], [4.761, 7.697, 12.227], [8.466, 5.27, 13.626], [2.813, 5.212, 10.114], [1.95, 3.427, 11.794], [1.712, 0.873, 5.473], [2.825, 0.153, 14.518], [7.037, 6.454, 11.955], [4.344, 2.68, 22.495], [6.801, 7.904, 19.333], [1.049, 2.996, 19.476], [9.544, 7.927, 24.449], [10.015, 7.463, 17.292], [10.841, 2.676, 24.078], [2.93, 7.928, 22.977], [5.593, 2.676, 24.079], [7.065, 9.676, 22.687], [7.14, 1.128, 19.006], [6.01, 6.028, 19.439], [9.593, 6.175, 22.492], [9.451, 9.611, 20.347], [9.544, 0.929, 24.449], [10.841, 6.175, 24.077], [10.842, 9.675, 24.078], [8.178, 0.926, 22.974], [1.783, 4.828, 18.688], [3.034, 7.956, 20.912], [4.484, 2.459, 20.318], [3.343, 1.702, 14.354], [9.593, 9.675, 22.492], [4.295, 7.929, 24.453], [3.194, 8.286, 17.246], [10.351, 8.116, 19.25], [4.295, 4.433, 24.454], [2.929, 4.429, 22.978], [4.227, 6.356, 20.319], [7.952, 9.683, 19.022], [1.485, 4.426, 24.5], [4.295, 0.929, 24.452], [9.545, 4.428, 24.45], [1.816, 6.178, 22.689], [10.34, 5.595, 18.315], [9.595, 2.676, 22.491], [6.738, 7.925, 24.498], [1.136, 5.538, 20.548], [7.066, 2.676, 22.689], [2.45, 4.056, 17.074], [5.592, 9.675, 24.079], [1.837, 1.009, 18.897], [8.39, 7.812, 20.857], [6.737, 0.926, 24.5], [9.333, 9.061, 16.172], [1.816, 2.676, 22.69], [1.816, 9.678, 22.689], [8.179, 4.426, 22.974], [8.376, 0.994, 20.843], [2.928, 0.927, 22.978], [9.93, 6.21, 20.338], [1.37, 7.916, 16.571], [8.178, 7.927, 22.974], [4.186, 9.584, 20.312], [3.091, 6.524, 18.602], [5.579, 0.617, 20.21], [4.344, 9.677, 22.494], [5.592, 6.175, 24.078], [7.065, 6.176, 22.687], [4.344, 6.179, 22.494], [3.603, 4.379, 20.52], [7.025, 0.873, 17.059], [1.487, 7.926, 24.502], [8.801, 2.347, 18.627], [3.105, 0.897, 20.873], [9.818, 2.552, 20.35], [5.522, 8.095, 20.819], [8.846, 4.433, 20.593], [1.487, 0.925, 24.502], [5.257, 8.778, 18.292], [6.737, 4.425, 24.5], [3.548, 2.061, 18.632], [10.781, 0.592, 20.145], [3.361, 9.789, 13.194], [10.516, 1.745, 12.436], [7.113, 0.069, 11.955], [3.869, 3.385, 12.995], [8.25, 8.012, 13.838], [8.465, 1.293, 13.797], [6.095, 2.371, 12.976], [2.81, 9.683, 18.746], [7.574, 4.627, 18.098], [4.268, 2.748, 16.493], [1.181, 0.21, 14.367], [1.012, 1.044, 17.205], [10.64, 8.465, 14.192], [9.492, 1.532, 16.185], [5.681, 4.807, 16.58], [6.071, 2.914, 19.153], [7.237, 3.972, 12.035], [3.378, 9.884, 15.845], [10.396, 3.581, 14.155], [6.728, 9.072, 16.003]]}, "run_times": ["melt and quench of 2 cells with the learned potential PET-MAD, 64 runs (164 atoms): 2,298 to 8,428 s each on 4 vCPUs (AMD EPYC, Intel Xeon).", "r²SCAN relaxation, 128 runs (164 atoms): 363 to 3,059 s each on 16 vCPUs (AMD EPYC, Intel Xeon).", "HSE06 single point, 4 runs (164 atoms): 1,008 to 1,417 s each on 16 vCPUs (AMD EPYC, Intel Xeon)."]}